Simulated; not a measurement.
{"formula": "K6EuBr8", "space_group": "Fm-3m", "property": "relaxed structure and formation energy", "method": {"name": "r²SCAN+rVV10", "program": "dft"}, "notes": ["A learned potential took the relaxation's first steps, and DFT finished it. No distortion of lower symmetry was looked for, except any that an order of spins or orbitals brings, so the crystal may be unstable against one.", "The hull is built from a list of measured and predicted phases of these elements, in the same method. Most of those were relaxed by a learned potential and then loosely by DFT, which in a few left the potential's cell as it was.", "A label such as Br1 counts that element's sites, in the structure's order.", "The formation energy is relative to bcc K, distorted bcc Eu (antiferromagnetic in r²SCAN+rVV10) and solid Br₂.", "Our list of phases has no other structure of this formula, so none was compared.", "r²SCAN can make the volume of a compound of divalent Eu 5% too small.", "r²SCAN+rVV10 can choose the wrong magnetic order, or give one to a crystal that really has none."], "caution": "Some of these results are doubtful; see the notes after them.", "values": {"formation_energy_eV_per_atom": -2.038, "energy_above_hull_meV_per_atom": 18, "cohesive_energy_eV_per_atom": 3.36, "band_gap_eV": 1.19, "gap_is_direct": true, "least_direct_gap_eV": 1.19, "density_g_per_cm3": 3.06, "volume_Å3_per_atom": 37.09, "magnetic_order": "ferromagnetic", "kind_of_order_is_decided_in_this_method": false, "net_moment_μB_per_formula_unit": 7.0, "dimensions_of_bonding": 3, "is_polar": false, "nearest_neighbours_Å": {"Eu–Br": 3.02, "K–Br": 3.26}, "neighbours": {"K": "6 Br (2 at 3.26 and 4 at 3.27 Å) [KBr₆ octahedron, angles 81 to 99°]", "Eu": "6 Br at 3.02 Å [EuBr₆ octahedron]", "Br1": "6 K at 3.26 Å", "Br2": "1 Eu at 3.02 Å and 4 K at 3.27 Å"}, "lowest_mixture_of_other_formulas": [{"formula": "KBr", "space_group": "Fm-3m", "share_of_atoms": 0.733, "formation_energy_eV_per_atom": -1.979, "structure_is_from": "the Materials Project"}, {"formula": "KEu2Br5", "space_group": "P2_1/c", "share_of_atoms": 0.267, "formation_energy_eV_per_atom": -2.265, "structure_is_by_analogy": true}], "energy_above_that_mixture_meV_per_atom": 18}, "structure": {"cell": {"a": 13.056}, "sites": [["K", "24d", 0, 0.25, 0.25], ["Eu", "4a", 0, 0, 0], ["Br", "8c", 0.25, 0.25, 0.25], ["Br", "24e", 0.2312, 0, 0]], "relaxed_in": "r²SCAN+rVV10", "before_relaxation": {"source": "a guess, made by putting other elements into another crystal's structure, and relaxing or resizing it with learned potentials", "space_group": "Fm-3m", "cell": {"a": 13.171}, "sites": [["K", "24d", 0, 0.25, 0.25], ["Eu", "4a", 0, 0, 0], ["Br", "8c", 0.25, 0.25, 0.25], ["Br", "24e", 0.231, 0, 0]]}}, "notes_on_the_results": {"notes": ["The relaxed crystal is itself among the listed phases, one built by analogy with a form of K₆SrBr₈.", "The magnetic order is undecided, since the lowest states are too close to rank with confidence. The spins lie 9.2 Å or more apart and hardly couple, so they would be paramagnetic at all but the lowest temperatures.", "The band gap is direct, at Γ. Both edges of the gap belong to the majority spin. r²SCAN puts europium's filled 4f states too high, so the real gap may be much wider than r²SCAN's."], "on_the_method": {"known_error": "On compounds with a large volume per atom in our tests, it missed measured formation enthalpies by 0.06 eV per atom and volumes by 1.7% on average. Its competing phases and elements may have used any of our builds. Put on one zero, their energies agreed within 0.13 meV per atom in nine of ten, but about one magnetic run in fifty ended in another state."}}, "run_times": {"relaxation_and_ground_state": ["The learned potential PET-OMat, first guess at the structure, which DFT may not use (15 atoms): 10 s on 4 vCPUs (AMD EPYC).", "r²SCAN+rVV10 single point, 4 runs (spin-polarised): from 12 s (15 atoms, 16 k-points, light settings) to 25 s (30 atoms, 8 k-points, light settings) on 4 vCPUs (Intel Xeon), summing to 67 s.", "r²SCAN+rVV10 single point (30 atoms, 16 k-points, spin-polarised, light settings): 6 s on 16 vCPUs (AMD EPYC).", "r²SCAN+rVV10 relaxation, 3 runs (spin-polarised): from 5 s (15 atoms, 4×4×4 k-mesh, 2 steps) to 23 s (15 atoms, 16 k-points, 5 steps) on 16 vCPUs, summing to 49 s.", "r²SCAN+rVV10 single point with band energies, 2 runs (15 atoms, 4×4×4 k-mesh, spin-polarised): 6 s (bands at 2 k-points) and 15 s (bands at 22 k-points) on 16 vCPUs.", "Together these used 25 vCPU-minutes."]}}